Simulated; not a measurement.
{"formula": "Ru2ZrGa", "space_group": "P4/mmm", "property": "orbital make-up of the electronic states", "method": {"name": "r²SCAN, with Löwdin's projections of the states", "program": "our DFT code", "known_error": "In our tests on 61 crystals, our DFT code and VASP agreed within 0.05 eV on a centre and 1 point on a share nine times in ten, but another choice of orbitals often changes a share by 10 to 60% of itself, and typically moves a centre by 0.1 eV, or by 0.3 for an early metal's d and 0.7 for a metal's p."}, "notes": ["Our DFT code projects the states on free atoms' orbitals, made orthogonal by Löwdin's method, and our own script averages over energy, so counts and shares are approximate.", "A shell's centre is the mean energy of the middle 80% of its filled states, over all its element's atoms, and its marks are the means around their 10% and 90% points. Its count includes its share of the bonds, so a formally empty shell has one too.", "Energies are from the Fermi level, and states are counted down to −12 eV, or −17 for Zr 4d, Ga 4s and Ga 4p. A shell may have gaps between its marks, so its centre is a mean and needn't be a level. Weight in a distant band can pull a mark far out, and the centre too.", "Densities of states are of both spins, and are converged to about 5%, except beside narrow peaks and in dips. Those at the Fermi level are averaged over about 0.1 eV, so beside a steep edge they take in its tail.", "The rest of the states lies in shells that aren't named, such as most elements' outer s, or in no orbital, as between the atoms. Most metals' empty p shells aren't projected on, so their neighbours' counts and shares take in part of that weight."], "caution": "The crystal's structure or ground state is in some doubt; see the notes after the results.", "values": {"filled_shells": {"Ru 4d": {"electrons_per_atom": 7.4, "centre_eV": -2.08, "lower_mark_eV": -4.0, "upper_mark_eV": -0.6}, "Zr 4d": {"electrons_per_atom": 2.8, "centre_eV": -2.54, "lower_mark_eV": -4.2, "upper_mark_eV": -0.9}, "Ga 4s": {"electrons_per_atom": 1.1, "centre_eV": -7.13, "lower_mark_eV": -8.9, "upper_mark_eV": -3.1}, "Ga 4p": {"electrons_per_atom": 2.1, "centre_eV": -3.42, "lower_mark_eV": -6.4, "upper_mark_eV": -0.9}}, "states_at_the_fermi_level_per_eV_per_atom": 0.47, "mean_states_per_eV_per_atom_in_ranges_from_the_fermi_level": {"−1.5 to 0 eV": 1.1, "−0.3 to 0 eV": 0.63, "0 to 0.3 eV": 0.39, "0 to 1.5 eV": 0.3}, "shares_at_the_fermi_level_percent": {"Ru 4d": 54, "Zr 4d": 19, "Ga 4p": 11, "Ga 4s": 1, "the rest": 15}, "states_at_the_fermi_level_per_eV_per_atom_of_its_element": {"Ru 4d": 0.51, "Zr 4d": 0.36, "Ga 4s": 0.015, "Ga 4p": 0.22}}, "structure": {"cell": {"a": 3.181, "c": 6.097}, "sites": [["Ru", "2g", 0, 0, 0.2675], ["Zr", "1c", 0.5, 0.5, 0], ["Ga", "1d", 0.5, 0.5, 0.5]], "relaxed_in": "r²SCAN", "starting_structure": "a calculated one from the Open Quantum Materials Database"}, "ground_state": {"method": "r²SCAN", "program": "our DFT code", "energy_above_hull_meV_per_atom": 35, "magnetic_order": "none"}, "notes_on_the_results": {"notes": ["Within 1.5 eV of the Fermi level the density of states, per eV and atom and averaged over about 0.1 eV, is highest (1.68) at −0.75 eV. Within 1.5 eV of the Fermi level it is lowest (0.10) at +0.85 eV.", "The remaining notes are on the crystal's structure and ground state.", "Another structure of this formula, one from the Materials Project in space group Fm-3m, lies 30 meV per atom below the crystal."]}, "run_times": {"this_property": ["Our DFT code, r²SCAN single point with density of states (4 atoms, 726 k-points, 4,851-point k-mesh for the density of states): 15 s on 4 vCPUs (AMD EPYC)."]}}